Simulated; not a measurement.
{"formula": "AsSF", "space_group": "P2_1/m", "property": "electronic permittivity and Born charges", "method": {"name": "HSE06 perturbation theory, with the ions held, on the structure from r²SCAN+rVV10", "program": "dft", "known_error": "In our tests of HSE06 on 19 crystals without moments, the electronic permittivity was typically 2% from the measured one, and at worst 35% too low."}, "notes": ["The indices and the reflectance, at normal incidence, hold well below the gap and above the vibrations, and the polarisability is by Clausius and Mossotti's relation. A single permittivity is a mean over directions, and the single index and the reflectance follow from the mean electronic permittivity. The principal indices are listed lowest first, and the birefringence is their spread.", "Tensors have x along a and y in the plane of a and b, and a Born tensor is that of the atom at its site's listed position, with a row for each direction of the field.", "The structure's stability wasn't tested in HSE06.", "The remaining notes are on the crystal's structure and ground state.", "The gap in r²SCAN+rVV10 is typically 20 to 30% too narrow, by our tests."], "caution": "The crystal's structure or ground state is in some doubt; see the notes after the results.", "structure": {"cell": {"a": 4.668, "b": 3.266, "c": 8.117, "beta": 92.7}, "sites": [["As", "2e", 0.2366, 0.25, 0.1702], ["S", "2e", 0.764, 0.25, 0.6393], ["F", "2e", 0.6166, 0.25, 0.1407]], "relaxed_in": "r²SCAN+rVV10", "starting_structure": "a calculated one from the Alexandria database"}, "values": {"electronic_permittivity": 4.34, "refractive_index": 2.08, "principal_refractive_indices": [1.732, 1.955, 2.492], "birefringence": 0.76, "reflectance_below_the_gap": 0.124, "electronic_polarisability_Å3_per_formula_unit": 7.78, "electronic_permittivity_tensor": [[3.01, 0, -0.1], [0, 6.21, 0], [-0.1, 0, 3.81]], "born_charges_e": [{"site": "As", "mean": 2.32, "tensor": [[2.23, 0, -0.28], [0, 3.0, 0], [-0.67, 0, 1.73]]}, {"site": "S", "mean": -1.11, "tensor": [[-0.09, 0, 0.03], [0, -2.32, 0], [-0.1, 0, -0.9]]}, {"site": "F", "mean": -1.21, "tensor": [[-2.14, 0, 0.24], [0, -0.67, 0], [0.77, 0, -0.83]]}]}, "ground_state": {"method": "r²SCAN+rVV10", "program": "dft", "energy_above_hull_meV_per_atom": 54, "magnetic_order": "none"}, "notes_on_the_results": {"notes": ["The remaining notes are on the crystal's structure and ground state.", "The crystal's relaxation began in space group P-1 with 6 atoms in the primitive cell, and ended within 0.03 Å of the higher symmetry of space group P2_1/m.", "Started from a learned potential's guess instead, DFT relaxes the crystal into another form, with space group C2/m and 20.57 Å³ per atom, which is 5 meV per atom lower."]}, "run_times": {"this_property": ["HSE06 single point (6 atoms, 36 k-points): 6 s on 16 vCPUs (AMD EPYC).", "HSE06 DFPT permittivity and Born charges with their ground state (6 atoms, 36 k-points, further k-points of its own for the field's response): 69 s on 16 vCPUs (AMD EPYC).", "Together these used 20 vCPU-minutes."]}}